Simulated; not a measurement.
{"formula": "C2H2K2N8O5", "space_group": "Pnna", "property": "orbital make-up of the electronic states", "method": {"name": "r²SCAN+rVV10, with Löwdin's projections of the states", "program": "our DFT code", "known_error": "In our tests on 61 crystals, our DFT code and VASP agreed within 0.05 eV on a centre and 1 point on a share nine times in ten, but another choice of orbitals often changes a share by 10 to 60% of itself, and typically moves a centre by 0.1 eV, or by 0.3 for an early metal's d and 0.7 for a metal's p."}, "notes": ["Our DFT code projects the states on free atoms' orbitals, made orthogonal by Löwdin's method, and our own script averages over energy, so counts and shares are approximate.", "A shell's centre is the mean energy of the middle 80% of its filled states, over all its element's atoms, and its marks are the means around their 10% and 90% points. Its count includes its share of the bonds, so a formally empty shell has one too.", "Energies are from the valence-band top, and states are counted down to −12 eV, or −17 for K 3p. A shell may have gaps between its marks, so its centre is a mean and needn't be a level. Weight in a distant band can pull a mark far out, and the centre too.", "The shares of the highest filled and the lowest empty state are means over any states that are degenerate with them. Those within 0.3 eV can differ, since a flatter band nearby can outweigh that state.", "The rest of the states lies in shells that aren't named, such as most elements' outer s, or in no orbital, as between the atoms. Most metals' empty p shells aren't projected on, so their neighbours' counts and shares take in part of that weight.", "The remaining notes are on the crystal's structure and ground state.", "The gap in r²SCAN+rVV10 is typically 20 to 30% too narrow, by our tests."], "caution": "Some of these results are doubtful; see the notes after them.", "structure": {"cell": {"a": 24.292, "b": 7.867, "c": 4.703}, "sites": [["K", "4d", 0.0145, 0.25, 0.25], ["K", "4d", 0.2075, 0.25, 0.25], ["C", "8e", 0.1305, 0.6376, 0.0476], ["O", "4c", 0.25, 0, 0.9054], ["O", "8e", 0.0499, 0.0397, 0.7325], ["O", "8e", 0.1131, 0.1402, 0.0108], ["N", "8e", 0.0819, 0.6938, 0.1444], ["N", "8e", 0.0992, 0.0513, 0.8016], ["N", "8e", 0.1402, 0.5247, 0.8328], ["N", "8e", 0.1798, 0.6935, 0.1519], ["H", "8e", 0.2178, 0.519, 0.7141]], "relaxed_in": "r²SCAN+rVV10", "starting_structure": "a measured one from the Crystallography Open Database"}, "values": {"filled_shells": {"K 3p": {"electrons_per_atom": 6.0, "centre_eV": -11.82, "lower_mark_eV": -12.1, "upper_mark_eV": -11.4}, "C 2p": {"electrons_per_atom": 1.9, "centre_eV": -7.01, "lower_mark_eV": -10.9, "upper_mark_eV": -1.7}, "O 2p": {"electrons_per_atom": 4.6, "centre_eV": -3.69, "lower_mark_eV": -8.5, "upper_mark_eV": -1.2}, "N 2p": {"electrons_per_atom": 2.9, "centre_eV": -5.04, "lower_mark_eV": -9.7, "upper_mark_eV": -0.9}, "H 1s": {"electrons_per_atom": 0.4, "centre_eV": -7.41, "lower_mark_eV": -8.2, "upper_mark_eV": -4.2}}, "shares_within_0.3_eV_of_the_valence_band_top_percent": {"N 2p": 67, "O 2p": 13, "C 2p": 6, "the rest": 14}, "shares_within_0.3_eV_of_the_conduction_band_bottom_percent": {"N 2p": 95, "O 2p": 2, "the rest": 3}, "shares_of_the_highest_filled_state_percent": {"N 2p": 68, "O 2p": 11, "C 2p": 6, "the rest": 16}, "shares_of_the_lowest_empty_state_percent": {"N 2p": 94, "O 2p": 2, "the rest": 4}}, "ground_state": {"method": "r²SCAN+rVV10", "program": "our DFT code", "energy_above_hull_meV_per_atom": 593, "magnetic_order": "none"}, "notes_on_the_results": {"notes": ["What a shell has below the lowest energy that is counted, as in the 2s bands of N, O and F, is left out, so its count can be short. That limit may run through a band here, so the marks and centres of C 2p may depend on it.", "The highest energy at which K 3p holds most of the states is −11.56 eV, and the next band begins 0.30 eV above that."]}, "run_times": {"this_property": ["Our DFT code, r²SCAN+rVV10 single point with density of states (76 atoms, 72 k-points, 252-point k-mesh for the density of states): 3.4 min on 16 vCPUs (AMD EPYC)."]}}